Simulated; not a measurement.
{"property": "adsorption energy", "adsorbate": "F", "adsorbate_name": "fluorine atom", "adsorbate_formula": "F", "surface": "bare CoSi₂(111), ending in a Si–Co–Si trilayer", "series": ["Adsorption of single atoms on bare CoSi₂(111), ending in a Si–Co–Si trilayer, changing the element", "Adsorption of the radicals CH3, NH2, OH and F on bare CoSi₂(111), ending in a Si–Co–Si trilayer, changing the element", "Adsorption of F on bare silicides and aluminides, changing the compound"], "definition": "The energy of the slab with one adsorbate, less those of the relaxed clean slab and the free adsorbate, so that a negative one means binding. It has no zero-point, thermal or spin–orbit term.", "method": "Plane-wave PAW DFT, with a dipole correction and Gaussian smearing of 0.2 eV, extrapolated to none. r²SCAN+rVV10 relaxed the slabs at a cutoff of 570 eV with a shifted 3×3 mesh. rev-vdW-DF2, vdW-DF2 and RPBE each relaxed the lowest structure and its references again, with no search of its own (so a looser form may be lower in it) and with the slab scaled to its own lattice, at 510 eV (570 for vdW-DF2). The free adsorbate is in a box, at Γ with 0.01 eV of smearing. The DFT code's cutoffs are the middle of a smooth edge, and its single points have its search for lower electronic states. The slab's runs have no spin, and that with the adsorbate was tested for a magnetic state.", "slab": "The slab was cut from the bulk crystal, with 3 Si–Co–Si trilayers. The lowest is held at the bulk's places. Its cell has 54 Si and 27 Co, and one adsorbate on one side, which is 0.91 per nm².", "search": "The learned potential PET-MAD with D3 and another learned potential proposed poses from 128 starts and 8 further moves. DFT took a few steps in 6 trials, and went on to relax 1. The search didn't look for reactions with the surface or for sites beneath it, which may lie lower. Starts were put in contact, so a barrier may lie between the gas and a structure here.", "known_errors": "This sort of face wasn't checked against measurements. On others r²SCAN+rVV10 mostly bound small adsorbates too strongly, with mean errors of 23% for atoms, radicals and CO on bare metals, 31% for other molecules there and 41% on bare conducting compounds. Against the RPA on its own structures, on Cu, Ru, Mo and TiN, r²SCAN+rVV10 bound molecules more strongly by 0.42 eV on average (44%, in 38 cases), and atoms and radicals by 0.45 eV (12%, in 17). rev-vdW-DF2 did so by 21% and 13%. In 70 random cases, two searches that were at least as thorough as this one differed by over 0.05 eV in five (by up to 1.2 eV, or about 50%), and in a sixth only one of them found a minimum with the molecule whole. So a lower structure is missed in a few per cent or more. In 25 cases, 1.3 to 2 times the area moved the energy by 0.02 eV on average (1%), and 0.19 at most. On ten metallic faces two more held layers moved CO's and O's energies by 0.06 eV on average (2%), and by 0.13 at most.", "adsorption_energy_eV": {"r²SCAN+rVV10": -4.95, "rev-vdW-DF2": -5.03, "vdW-DF2": -4.8, "RPBE": -4.66}, "the_same_from_half_of_F2_eV": {"r²SCAN+rVV10": -4.08, "rev-vdW-DF2": -3.85, "vdW-DF2": -3.88, "RPBE": -3.67}, "in_r²SCAN+rVV10": {"geometry": {"about": "A bond here is a distance within 0.4 Å of the sum of two covalent radii, or 0.3 Å with H.", "binding": "It is bonded to 1 Si of the surface.", "bonds_to_the_surface": {"adsorbate F to surface Si": {"ang": [1.61], "bond_index_ICOBI": [0.62]}}, "height_of_its_lowest_F_over_the_outermost_Si_ang": 1.58, "largest_move_in_the_slab_but_for_H_ang": {"Co": 0.14}, "shortest_distance_to_its_periodic_images_ang": 11.26}, "parts_of_the_energy_eV": {"straining_the_slab": 0.14, "joining_the_two_in_those_shapes": -5.09}, "rVV10's_term_within_the_whole_eV": -0.06, "bader_charges_e": {"net_on_the_adsorbate's_atoms": -0.88, "at_its_closest_bonds_before_and_after": {"surface Si": [0.41, 1.18]}}, "work_function_clean_and_covered_eV": [5.33, 5.46], "moments_muB": {"free_adsorbate": 1.0, "clean_slab": 0.0, "slab_with_the_adsorbate": 0.0, "of_which_on_the_adsorbate_by_hirshfeld": 0.0}, "vibrations": {"about": "Harmonic and unscaled. The slab is fixed but for atoms bonded to the adsorbate (unless 6.5 or more times as heavy as their partner), so some modes are partly the slab's. The zero-point change is with all of it fixed. The adsorbed list has only modes with over 12% of their kinetic energy on the adsorbate. Modes against the surface are rough, and those under 100 cm⁻¹ aren't listed.", "adsorbed_per_cm": [839], "change_of_zero_point_energy_on_adsorption_eV": 0.06}, "structure": {"about": "In Å, from the slab's nearest atom, with z along the outward normal.", "cell_ang": [[11.259, 0.0, 0.0], [-5.629, 9.75, 0.0], [0.0, 0.0, 25.0]], "adsorbate": ["F 0.00 0.00 1.61"], "nearest_atoms_of_the_slab": ["Si 0.00 0.00 0.00", "Co -1.89 1.09 -0.74", "Co 1.90 1.09 -0.73", "Co 0.00 -2.19 -0.73", "Si 0.01 2.18 -1.36", "Si -1.89 -1.10 -1.36", "Si 1.90 -1.10 -1.36", "Si -1.89 3.24 0.02", "Si -3.75 0.01 0.02", "Si 1.89 3.25 0.02"]}}, "as_the_other_functionals_relaxed_it": {"rev-vdW-DF2": {"lattice_longer_by_percent": 0.8, "bond_from_its_F_to_Si_ang": 1.63}, "vdW-DF2": {"lattice_longer_by_percent": 3.1, "bond_from_its_F_to_Si_ang": 1.65}, "RPBE": {"lattice_longer_by_percent": 1.6, "bond_from_its_F_to_Si_ang": 1.64}}, "orbital_levels_from_the_vacuum_eV": {"about": "An empty level within 1.2 eV of the vacuum is left out.", "r²SCAN+rVV10": {"free_adsorbate": {"highest_filled": -10.74, "lowest_empty": -8.07}}}, "runs_below": "They are those on the slab with its adsorbate, and any that ran out of memory. The references' had like inputs, and are left out with their warnings. The first steps were stopped after six on purpose, which the DFT code can call a failure.", "run_times": ["relaxations with a learned potential, and not DFT (82 atoms): 8 s on one shared H100.", "search for poses with the learned potential PET-MAD-S 1.6.0 and D3 (82 atoms): 436 s on 16 vCPUs (AMD EPYC).", "r²SCAN+rVV10 first steps from several poses in the DFT code, 2 runs (82 atoms): 459 to 857 s each on 8 vCPUs (AMD EPYC).", "r²SCAN+rVV10 forces at displaced structures, for vibrations, in the DFT code (82 atoms): 714 s on 8 vCPUs (AMD EPYC).", "r²SCAN+rVV10 single point (82 atoms): 438 s on 16 vCPUs (AMD EPYC).", "rev-vdW-DF2 relaxation (82 atoms): 192 s on 8 vCPUs (Intel Xeon).", "rev-vdW-DF2 single point (82 atoms): 83 s on 8 vCPUs (Intel Xeon).", "vdW-DF2 relaxation (82 atoms): 308 s on 8 vCPUs (Intel Xeon).", "vdW-DF2 single point (82 atoms): 93 s on 8 vCPUs (AMD EPYC).", "RPBE relaxation (82 atoms): 121 s on 8 vCPUs (Intel Xeon).", "RPBE single point (82 atoms): 45 s on 8 vCPUs (AMD EPYC)."]}